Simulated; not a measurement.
{"formula": "C26H30N8O6S2", "space_group": "P-1", "property": "effective masses", "method": {"name": "r²SCAN+rVV10 without spin–orbit coupling or phonons, as the bare bands' conductivity masses, averaged over each edge's carriers at 300 K", "program": "The DFT code and BoltzTraP2 26.3.1"}, "notes": ["A carrier's mass is the harmonic mean over directions.", "The distance to the next band is the least at one k-point, among the states within 0.1 eV of the edge.", "A density-of-states mass gives the effective density of states at 300 K, and can lie under the conductivity mass where a band isn't parabolic.", "Values are capped at 50 mₑ. A heavier mass is only rough, and the interpolation's noise can make it far too light.", "Coordinates of k are in the reciprocal axes of the conventional cell.", "The remaining notes are on the crystal's structure and ground state.", "In a crystal of molecules, the gap in r²SCAN+rVV10 was typically 35 to 45% narrower than by G₀W₀ in our tests."], "values": {"electron_mass_mₑ": 19, "electron_masses_by_direction_mₑ": {"at 15° from [1−10]": 11, "at 6° from [110]": 15, "normal to the ab plane": "over 50"}, "electron_density_of_states_mass_mₑ": 8.1, "effective_density_of_conduction_states_at_300_K_per_cm3": 5.8e+20, "conduction_bottom_at": "zone-boundary point k = (0.5, −0.5, 0)", "distance_to_the_next_conduction_band_eV": 1.51, "hole_mass_mₑ": 34, "hole_masses_by_direction_mₑ": {"along a": 13, "at 4° from the normal to the ac plane": "over 50", "normal to the ab plane": "over 50"}, "hole_density_of_states_mass_mₑ": 18, "effective_density_of_valence_states_at_300_K_per_cm3": 1.9e+21, "valence_top_at": "zone-boundary point k = (0.5, 0, −0.5)", "distance_to_the_next_valence_band_eV": 0.01}, "structure": {"cell": {"a": 6.063, "b": 7.168, "c": 15.675, "alpha": 93.27, "beta": 95.19, "gamma": 95.9}, "sites": [["C", "2i", 0.0053, 0.0654, 0.1976], ["C", "2i", 0.0407, 0.9713, 0.9586], ["C", "2i", 0.0574, 0.7548, 0.5822], ["C", "2i", 0.0808, 0.0085, 0.1203], ["C", "2i", 0.159, 0.5781, 0.2141], ["C", "2i", 0.1956, 0.8571, 0.8013], ["C", "2i", 0.1875, 0.517, 0.1305], ["C", "2i", 0.2435, 0.8943, 0.9559], ["C", "2i", 0.3199, 0.8386, 0.8786], ["C", "2i", 0.3377, 0.6767, 0.2649], ["C", "2i", 0.3939, 0.5549, 0.0985], ["C", "2i", 0.4264, 0.3454, 0.8496], ["C", "2i", 0.4546, 0.2858, 0.7664], ["H", "2i", -0.0007, 0.5506, 0.2394], ["H", "2i", 0.0552, 0.0385, 0.5816], ["H", "2i", 0.0511, 0.4401, 0.0892], ["H", "2i", 0.1055, 0.049, 0.257], ["H", "2i", 0.1118, 0.4812, 0.5895], ["H", "2i", 0.2373, 0.9478, 0.1224], ["H", "2i", 0.24, 0.4103, 0.4202], ["H", "2i", 0.2509, 0.1678, 0.4051], ["H", "2i", 0.2565, 0.8128, 0.7413], ["H", "2i", 0.3178, 0.9614, 0.5884], ["H", "2i", 0.2684, 0.3144, 0.8758], ["H", "2i", 0.3283, 0.6265, 0.5551], ["H", "2i", 0.3452, 0.8775, 0.0146], ["H", "2i", 0.317, 0.2084, 0.7259], ["H", "2i", 0.4782, 0.781, 0.8788], ["O", "2i", 0.0672, 0.733, 0.381], ["O", "2i", 0.3924, 0.96, 0.3778], ["O", "2i", 0.4376, 0.6496, 0.4282], ["N", "2i", 0.1496, 0.9299, 0.5772], ["N", "2i", 0.1601, 0.2783, 0.4119], ["N", "2i", 0.1846, 0.6132, 0.5833], ["N", "2i", 0.405, 0.4864, 0.0131], ["S", "2i", 0.3061, 0.7602, 0.3711]], "relaxed_in": "r²SCAN+rVV10", "starting_structure": "a measured one from the Crystallography Open Database"}, "ground_state": {"method": "r²SCAN+rVV10", "program": "dft", "energy_above_hull_meV_per_atom": 179, "magnetic_order": "none"}, "notes_on_the_results": {"notes": ["Electrons, whose edge lies at the zone-boundary point k = (0.5, −0.5, 0): 11.4 mₑ at 15° from [1−10], 14.7 at 6° from [110] and 540 normal to the ab plane, with a harmonic mean of 19.0. Their density-of-states mass, with all bands and valleys, is 8.15 mₑ. At the edge's own wavevector, the next band lies 1.60 eV higher. Among the states within 0.1 eV of the edge, that vertical distance falls to about 1.51 eV.", "The valence band comes within 0.02 eV of its top at the zone-boundary point k = (0.5, −0.5, 0) too.", "Holes, whose edge lies at the zone-boundary point k = (0.5, 0, −0.5): 12.8 mₑ along a, 95 at 4° from the normal to the ac plane and 7400 normal to the ab plane, with a harmonic mean of 33.8. Their band comes within 0.02 eV of that edge at the zone-boundary point k = (0.5, −0.5, 0), where the gap counts as direct. Their density-of-states mass, with all bands and valleys, is 17.7 mₑ. At the edge's own wavevector, the next band lies 0.01 eV lower. Among the states within 0.1 eV of the edge, that vertical distance is no smaller."], "on_the_method": {"known_error": "We have no test on crystals of molecules or on bands as narrow as its electrons' and holes', whose masses depend strongly on the functional, and whose real carriers often hop as small polarons."}}, "run_times": {"this_property": ["r²SCAN+rVV10 single point with band energies, 5 runs (72 atoms, 16 k-points): from 6 s (bands at 1 k-point) to 3.0 min (bands at 320 k-points) on 16 vCPUs, summing to 5.0 min.", "BoltzTraP2, band interpolation and Boltzmann transport (72 atoms, 3 bands, 110 irreducible k-points): 2 s on 4 vCPUs (AMD EPYC).", "Together these used 80 vCPU-minutes."]}}